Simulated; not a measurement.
{"formula": "Sr3Ag2Ga9", "space_group": "Immm", "property": "Bader charges", "method": {"name": "r²SCAN, with Bader's analysis of the density", "program": "our DFT code", "known_error": "In our tests on over 100 crystals, our DFT code's and VASP's mean charges of an element differed by 0.01 e in the median, and by about 0.3 e at most, in perchlorates, where our DFT code's match a calculation with all the electrons."}, "notes": ["Sites are numbered by element in the order of the structure's list, and are given only where an element's atoms differ by 0.05 e or more.", "A Bader charge is not an oxidation state: in a salt it's usually smaller, and in an alloy it also counts how the atoms share the space.", "Our own script averages the atoms' charges, and gives any maximum of the density on a bond between two like atoms of a non-metal or metalloid to those atoms.", "Electrons between the atoms, as in an electride, count as an atom's unless the density has a maximum there."], "values": {"mean_charges_e": {"Sr": 1.33, "Ag": -0.4, "Ga": -0.35}, "charges_of_unlike_sites_e": {"Ga1": -0.22, "Ga2": -0.32, "Ga3": -0.42}, "mean_basin_volumes_Å3": {"Sr": 18.4, "Ag": 22.1, "Ga": 21.4}}, "structure": {"cell": {"a": 4.452, "b": 9.822, "c": 13.332}, "sites": [["Sr", "2a", 0, 0, 0], ["Sr", "4i", 0, 0, 0.3046], ["Ag", "4h", 0, 0.1969, 0.5], ["Ga", "2d", 0.5, 0, 0.5], ["Ga", "8l", 0, 0.2749, 0.1457], ["Ga", "8l", 0, 0.3659, 0.3389]], "relaxed_in": "r²SCAN", "starting_structure": "a calculated one from the Alexandria database"}, "ground_state": {"method": "r²SCAN", "program": "our DFT code", "energy_above_hull_meV_per_atom": 41, "magnetic_order": "none"}, "run_times": {"this_property": ["Our DFT code, r²SCAN single point with Bader charges (14 atoms, 324 k-points): 20 s on 16 vCPUs (AMD EPYC)."]}}